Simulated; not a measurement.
{"formula": "Ga2TaSbO8", "space_group": "Cmmm", "property": "surface energy and band edges", "of": {"face": "(0 1 0)", "termination": "2 O, with Ga2TaSbO4 at 1.29 Å beneath it as cut"}, "method": {"name": "r²SCAN on a slab, with HSE06 for the band edges that are marked so", "program": "dft", "known_error": "In our tests on ten faces, ionisation energies were on average 0.4 eV off in HSE06 and 0.8 in r²SCAN, and up to 1.1 and 1.7 too low (MgO), and seven faces' affinities 0.3 and 0.4 eV off on average, and up to 0.9 and 1.2; the surface energy is untested."}, "notes": ["The cut breaks 10.2 Ga–O (2.01 Å) bonds per nm², for the two new faces together.", "The slab is bare and stoichiometric. A learned potential (PET-OMat) chose its cut and starting positions, from which r²SCAN relaxed it, with its middle held. A reconstruction may have been missed.", "The values leave out spin–orbit coupling.", "The remaining notes are on the crystal's structure and ground state.", "The gap in r²SCAN is typically 20 to 30% too narrow, by our tests."], "caution": "Some of these results are doubtful; see the notes after them.", "structure": {"cell": {"a": 6.42, "b": 6.611, "c": 6.118}, "sites": [["Ga", "4k", 0, 0, 0.2489], ["Ta", "2b", 0.5, 0, 0], ["Sb", "2c", 0.5, 0, 0.5], ["O", "4g", 0.1947, 0, 0], ["O", "4h", 0.195, 0, 0.5], ["O", "8n", 0, 0.3047, 0.2494]], "relaxed_in": "r²SCAN", "starting_structure": "a calculated one from the Alexandria database", "slab": {"atoms": 72, "thickness_A": 19.8, "surface_cell": {"a": 6.12, "b": 6.42, "gamma": 90.0}}}, "values": {"surface_energy_J_per_m2": 0.5, "ionisation_energy_eV": 7.67, "electron_affinity_eV": 5.33, "ionisation_energy_hse06_eV": 8.51, "electron_affinity_hse06_eV": 5.02, "gap_at_face_eV": 2.35, "tensile_surface_stress_averaged_over_directions_N_per_m": 1.9, "outer_atoms_move_out_from_slab_middle_A": {"O": 0.02}}, "ground_state": {"method": "r²SCAN", "program": "dft", "energy_above_hull_meV_per_atom": 43, "magnetic_order": "none"}, "notes_on_the_results": {"notes": ["The surface stress isn't converged with thickness: a thinner slab gives 2.5 N/m."]}, "run_times": {"this_property": ["The learned potential PET-OMat, first guess at the structure, which DFT may not use (12 atoms): 7 s on 4 vCPUs (AMD EPYC).", "The learned potential PET-OMat, screening and relaxations of candidate slabs (at most 128 atoms, 13 faces): 7.7 min on 16 vCPUs (Intel Xeon).", "r²SCAN relaxation in a fixed cell, 2 runs (9 k-points, cell with vacuum, 7 steps): 20 s (48 atoms) and 24 s (72 atoms) on 16 vCPUs (Intel Xeon).", "r²SCAN single point, 2 runs (16 k-points, cell with vacuum): 14 s (48 atoms) and 17 s (72 atoms) on 16 vCPUs.", "r²SCAN single point, 2 runs: 13 s (12 atoms, 128 k-points) and 37 s (48 atoms, 4 k-points, cell with vacuum) on 4 vCPUs (Intel Xeon).", "r²SCAN single point with band energies (72 atoms, 16 k-points, bands at 16 k-points, cell with vacuum): 31 s on 16 vCPUs (AMD EPYC).", "r²SCAN single point with band energies (12 atoms, 64 k-points, bands at 1 k-point): 8 s on 4 vCPUs (Intel Xeon).", "HSE06 single point (12 atoms, 64 k-points): 12 s on 16 vCPUs (AMD EPYC).", "HSE06 single point (48 atoms, 4 k-points, cell with vacuum): 17 s on 16 vCPUs (AMD EPYC).", "Together these used 2.7 vCPU-hours."]}}